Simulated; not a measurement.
{"material": "amorphous SiO₂/largely crystalline HfO₂ with an oxide layer of 75% La and 25% Tc", "family": "dipole layers between amorphous silica and largely crystalline hafnia", "design": {"dopant": "La", "codopant": "Tc", "share": 25}, "added_cations_1e14_per_cm2": {"La": 5.44, "Tc": 1.81}, "method": "Learned potentials made this structure. NEP89 quenched the two films, and PET-MAD relaxed them, and then, with every mass set to 25 u, melted the middle of the stack at 5000 K, held it at 3200 K for 4.5 ps, cooled it to 1400 K in 9 ps and then to 100 K, and relaxed it. r²SCAN at 500 eV (PAW, Γ point, dipole correction) then relaxed it for up to 12 steps, towards 0.12 eV/Å. Atoms tagged 0 stayed where the potentials put them, and those tagged 2 moved as one body. The undoped stacks' and crystalline oxides' values were calculated beforehand in the DFT code, with the same PAW files. A threshold shift is the vacuum step of a blank, which is the same stack with a layer of HfO₂, less this stack's. In trials with Tc alone, no chain of bonds joined the silica to the hafnia in 8 of 11 cells. The shift of such a cell is that of two separate faces with the oxide between them, and not of a bonded gate stack.", "check_against_measurements": "This method missed its check: for six elements, differences between mean shifts were 0.32 V off, where 0.25 was allowed and predicting no change gives 0.44. That supports a large change's direction, and not its size. The other quantities are unchecked. No measured shift was compared for Tc.", "limits": "There is no silicon channel, gate metal or fixed charge, and the layer was put at the interface by hand. The potentials have no explicit long-range electrostatics. PET-MAD's energies favour large dipoles more than r²SCAN's do, so it probably exaggerates differences between layers. The slab's free faces can set its gap. The melt's height is fixed by an assumed volume for each oxide, which the added thickness mostly repeats.", "note": "This is one small glass. Its step scatters from glass to glass by 0.6 to 1.2 V, depending on the layer, so only the mean of many is a prediction. A state's shares are as the DFT code divides it among the atoms, and another division would give other shares.", "zero_of_the_shifts": "The blank only adds HfO₂ to HfO₂, which should shift nothing, yet its vacuum step lies 0.26 ± 0.05 V from that of the stack with no layer, for an unknown cause. So the zero of these shifts is unsure by about that much, and those from the blank were mostly more negative than the measured ones.", "threshold_shift_of_all_cells_V": {"mean": -0.511, "standard_error": 0.071, "cells": 113, "mean_from_the_stack_with_no_layer": -0.247}, "r2SCAN": {"vacuum_step_hafnia_less_silica_eV": -0.825, "slab_gap_eV": 1.772, "highest_filled_state_shares": {"O": 0.95, "Si": 0.0, "Hf": 0.05, "La": 0.0, "Tc": 0.0}, "lowest_empty_state_shares": {"O": 0.44, "Si": 0.0, "Hf": 0.02, "La": 0.02, "Tc": 0.51}, "threshold_shift_V": -0.597, "largest_force_left_eV_per_angstrom": 0.296, "dopants": {"La": {"effective_coordination_number": 4.98, "oxygen_bond_angstrom": 2.41, "share_of_its_oxygens_on_Si": 0.45, "share_of_its_oxygens_on_Hf": 0.27}, "Tc": {"effective_coordination_number": 4.38, "oxygen_bond_angstrom": 1.76, "share_of_its_oxygens_on_Si": 0.0, "share_of_its_oxygens_on_Hf": 0.33}}, "Si_O_Si_bridges": 44, "oxygens_on_one_Si": 9, "O_O_bonds": 0}, "structure_from_the_learned_potentials": {"cell_angstrom": [10.5, 10.5, 30.0], "elements": "O O Si O O O O O O Si Si O Si Si Si O O O Si O O O Si O O O Si Si O O Si O O O Si O Si O O Si O O O O O Si O Si O Si Si O O Si Si Si O O O O O Si O O O O Si Si O O O O Hf Hf O Hf O O Hf O Hf O O Hf Hf O Hf O Hf O O O O O O Hf O O O O O Hf O Hf O O Hf Hf O O Hf O O O O O O O O O Hf O O O O Hf O O Hf Hf Hf O O Hf O Hf Hf O O O O O Hf O La O O La Tc O O O La O O Tc O O O La O O O O O O La La", "tags": "100001000111110101000100000111101001000111011101100111001001000100101010111212121111222121222211111122111121212122212122121122121111222222221122111111111111111111111111", "positions_angstrom": [[5.569, 4.456, 10.168], [2.27, 1.735, 8.376], [4.449, 5.534, 6.179], [8.019, 7.15, 5.186], [8.524, 3.012, 6.411], [0.369, 4.725, 10.47], [5.318, 6.712, 5.438], [0.569, 9.319, 8.626], [6.514, 10.289, 7.676], [3.006, 0.794, 9.531], [1.368, 6.94, 12.415], [5.802, 9.038, 9.759], [9.663, 2.284, 12.749], [2.108, 1.406, 12.414], [6.81, 8.898, 8.494], [6.913, 4.251, 12.554], [5.598, 1.404, 5.813], [8.333, 9.008, 9.101], [6.651, 0.181, 6.078], [6.735, 7.722, 7.384], [9.37, 0.597, 7.83], [6.507, 6.593, 11.534], [8.494, 4.187, 7.523], [1.124, 5.967, 8.302], [9.398, 8.479, 6.877], [2.342, 7.92, 7.155], [1.857, 1.486, 6.788], [9.519, 3.92, 10.158], [4.572, 1.053, 9.903], [1.956, 5.408, 12.773], [6.929, 0.901, 12.947], [7.057, 4.287, 8.224], [4.495, 4.658, 12.702], [2.818, 5.676, 6.085], [5.484, 4.293, 8.568], [2.588, 2.926, 12.082], [4.62, 2.615, 6.311], [8.17, 0.663, 5.642], [8.886, 5.684, 7.107], [5.644, 3.799, 13.736], [10.318, 6.957, 12.816], [4.41, 3.28, 14.835], [1.88, 10.378, 6.557], [2.481, 7.958, 12.913], [9.477, 2.666, 11.165], [1.508, 5.69, 9.881], [4.791, 5.529, 7.774], [3.024, 4.447, 12.02], [7.709, 7.534, 15.025], [1.972, 9.331, 7.79], [1.638, 6.504, 6.835], [8.276, 4.909, 10.54], [0.556, 1.475, 12.928], [6.742, 5.065, 11.149], [9.27, 1.555, 6.507], [6.573, 7.714, 5.764], [1.512, 7.071, 10.728], [0.367, 1.914, 6.23], [4.869, 4.063, 5.579], [4.538, 9.733, 11.833], [4.868, 2.918, 7.913], [9.285, 6.987, 6.225], [3.149, 9.836, 8.782], [6.748, 0.59, 11.342], [9.59, 3.572, 8.551], [6.321, 9.27, 5.292], [5.429, 10.403, 10.699], [9.541, 9.507, 8.133], [2.158, 0.725, 10.916], [3.066, 2.214, 5.991], [2.935, 4.997, 10.412], [0.346, 6.641, 5.833], [4.699, 4.269, 20.721], [8.215, 4.291, 20.69], [9.956, 0.517, 21.106], [2.98, 0.76, 23.277], [6.466, 0.472, 21.069], [8.23, 9.851, 22.798], [4.733, 9.649, 20.608], [6.479, 7.446, 24.811], [9.997, 1.805, 19.236], [1.24, 3.049, 19.021], [9.85, 5.738, 21.143], [6.45, 1.757, 19.251], [9.98, 6.007, 23.288], [2.976, 4.633, 24.762], [8.233, 3.342, 24.384], [8.125, 8.133, 19.137], [4.731, 8.594, 24.382], [2.744, 8.512, 20.539], [1.231, 7.123, 22.996], [4.729, 1.878, 22.991], [4.73, 7.125, 22.993], [2.978, 9.883, 24.745], [4.969, 7.149, 14.719], [8.208, 9.65, 20.604], [8.238, 2.999, 19.043], [10.403, 7.175, 17.474], [1.212, 0.48, 19.078], [10.179, 8.517, 20.516], [9.978, 7.445, 24.811], [2.98, 6.006, 23.288], [4.734, 0.472, 19.098], [1.226, 4.334, 20.664], [6.471, 8.479, 20.952], [9.984, 3.206, 20.814], [6.479, 6.01, 23.285], [2.95, 1.796, 19.201], [9.984, 2.193, 24.804], [10.328, 4.984, 16.146], [8.23, 8.597, 24.383], [4.666, 3.007, 19.074], [8.235, 4.602, 22.805], [1.234, 1.877, 22.986], [1.226, 9.849, 22.798], [8.212, 0.495, 19.125], [6.482, 9.889, 24.754], [3.001, 0.507, 21.096], [4.736, 9.85, 22.799], [9.985, 4.635, 24.762], [1.219, 9.838, 20.72], [2.98, 2.19, 24.811], [6.485, 5.732, 21.128], [9.942, 2.178, 17.155], [4.726, 4.599, 22.805], [4.73, 3.342, 24.386], [8.173, 5.582, 19.076], [6.481, 4.636, 24.756], [3.111, 6.891, 19.416], [6.459, 7.009, 19.518], [9.788, 6.885, 19.402], [3.058, 5.729, 21.155], [8.229, 7.126, 22.994], [9.982, 0.758, 23.278], [6.48, 2.196, 24.807], [1.23, 8.593, 24.382], [6.48, 0.76, 23.279], [2.983, 7.443, 24.814], [9.98, 9.887, 24.753], [8.232, 1.877, 22.991], [2.297, 4.804, 16.463], [1.198, 5.912, 19.373], [1.233, 3.342, 24.384], [1.23, 4.598, 22.803], [4.677, 0.881, 15.082], [8.479, 1.284, 13.179], [6.242, 6.538, 17.194], [8.723, 5.653, 13.563], [6.186, 7.623, 15.809], [2.522, 7.08, 17.482], [2.884, 0.878, 13.71], [2.943, 3.192, 20.846], [8.223, 3.69, 16.803], [5.944, 2.169, 13.371], [9.708, 3.534, 13.788], [1.159, 6.285, 16.494], [6.467, 3.17, 20.816], [4.785, 8.13, 19.161], [1.274, 7.121, 15.08], [4.373, 7.576, 11.764], [6.381, 2.362, 17.227], [6.396, 10.298, 13.966], [5.813, 9.167, 16.401], [3.055, 2.046, 17.107], [6.599, 4.478, 14.983], [4.723, 5.584, 19.142], [4.622, 4.108, 16.929], [1.203, 2.805, 15.853]]}, "structure_after_r2SCAN": {"cell_angstrom": [10.5, 10.5, 30.0], "elements": "O O Si O O O O O O Si Si O Si Si Si O O O Si O O O Si O O O Si Si O O Si O O O Si O Si O O Si O O O O O Si O Si O Si Si O O Si Si Si O O O O O Si O O O O Si Si O O O O Hf Hf O Hf O O Hf O Hf O O Hf Hf O Hf O Hf O O O O O O Hf O O O O O Hf O Hf O O Hf Hf O O Hf O O O O O O O O O Hf O O O O Hf O O Hf Hf Hf O O Hf O Hf Hf O O O O O Hf O La O O La Tc O O O La O O Tc O O O La O O O O O O La La", "tags": "100001000111110101000100000111101001000111011101100111001001000100101010111212121111222121222211111122111121212122212122121122121111222222221122111111111111111111111111", "positions_angstrom": [[5.515, 4.569, 10.137], [2.27, 1.735, 8.376], [4.449, 5.534, 6.179], [8.019, 7.15, 5.186], [8.524, 3.012, 6.411], [0.285, 4.813, 10.472], [5.318, 6.712, 5.438], [0.569, 9.319, 8.626], [6.514, 10.289, 7.676], [2.977, 0.781, 9.536], [1.308, 6.991, 12.271], [5.779, 8.99, 9.745], [9.487, 2.344, 12.673], [1.932, 1.373, 12.365], [6.81, 8.898, 8.494], [6.774, 3.9, 12.392], [5.598, 1.404, 5.813], [8.33, 9.011, 9.101], [6.651, 0.181, 6.078], [6.735, 7.722, 7.384], [9.37, 0.597, 7.83], [6.593, 6.433, 11.831], [8.494, 4.187, 7.523], [1.124, 5.967, 8.302], [9.398, 8.479, 6.877], [2.342, 7.92, 7.155], [1.857, 1.486, 6.788], [9.479, 3.95, 10.142], [4.538, 1.029, 9.957], [1.916, 5.453, 12.617], [6.858, 0.733, 12.95], [7.057, 4.287, 8.224], [4.399, 4.594, 12.52], [2.818, 5.676, 6.085], [5.484, 4.293, 8.568], [2.411, 2.899, 12.084], [4.62, 2.615, 6.311], [8.17, 0.663, 5.642], [8.886, 5.684, 7.107], [5.435, 3.601, 13.512], [10.207, 7.079, 12.291], [4.106, 3.109, 14.491], [1.88, 10.378, 6.557], [2.334, 7.988, 12.952], [9.38, 2.646, 11.079], [1.511, 5.66, 9.842], [4.791, 5.529, 7.774], [2.907, 4.389, 11.901], [7.804, 7.644, 14.85], [1.972, 9.331, 7.79], [1.638, 6.504, 6.835], [8.223, 4.911, 10.553], [0.376, 1.534, 12.883], [6.691, 4.96, 11.189], [9.27, 1.555, 6.507], [6.573, 7.714, 5.764], [1.728, 7.065, 10.625], [0.367, 1.914, 6.23], [4.869, 4.063, 5.579], [4.48, 9.69, 11.835], [4.868, 2.918, 7.913], [9.285, 6.987, 6.225], [3.149, 9.836, 8.782], [6.742, 0.441, 11.343], [9.59, 3.572, 8.551], [6.321, 9.27, 5.292], [5.384, 10.327, 10.696], [9.541, 9.507, 8.133], [2.055, 0.706, 10.875], [3.066, 2.214, 5.991], [2.845, 4.793, 10.276], [0.346, 6.641, 5.833], [4.386, 4.155, 20.125], [7.896, 4.144, 20.042], [9.615, 0.377, 20.496], [2.632, 0.611, 22.662], [6.128, 0.339, 20.462], [7.882, 9.703, 22.183], [4.391, 9.506, 20.019], [6.131, 7.298, 24.196], [9.678, 1.63, 18.629], [0.945, 2.885, 18.4], [9.572, 5.583, 20.523], [6.146, 1.609, 18.684], [9.632, 5.859, 22.673], [2.628, 4.484, 24.146], [7.885, 3.194, 23.769], [7.788, 8.048, 18.552], [4.383, 8.446, 23.767], [2.384, 8.368, 19.92], [0.883, 6.975, 22.38], [4.381, 1.729, 22.376], [4.382, 6.977, 22.378], [2.63, 9.735, 24.13], [4.97, 7.756, 14.379], [7.877, 9.522, 20.014], [7.912, 2.884, 18.309], [10.119, 7.186, 16.965], [0.907, 0.329, 18.517], [9.824, 8.371, 19.956], [9.63, 7.297, 24.196], [2.632, 5.858, 22.673], [4.413, 0.334, 18.529], [0.891, 4.192, 20.028], [6.132, 8.351, 20.385], [9.647, 3.065, 20.168], [6.131, 5.861, 22.67], [2.644, 1.633, 18.711], [9.636, 2.044, 24.189], [10.011, 4.637, 16.305], [7.882, 8.448, 23.768], [4.373, 2.889, 18.506], [7.887, 4.453, 22.19], [0.886, 1.728, 22.371], [0.878, 9.7, 22.182], [7.886, 0.373, 18.543], [6.134, 9.74, 24.139], [2.667, 0.358, 20.506], [4.388, 9.701, 22.184], [9.637, 4.487, 24.147], [0.865, 9.675, 20.127], [2.632, 2.041, 24.196], [6.107, 5.586, 20.541], [9.742, 1.691, 16.564], [4.378, 4.451, 22.19], [4.382, 3.194, 23.771], [7.798, 5.533, 18.558], [6.133, 4.487, 24.141], [2.781, 6.779, 18.794], [6.132, 6.905, 18.96], [9.418, 6.773, 18.825], [2.689, 5.597, 20.512], [7.881, 6.978, 22.378], [9.634, 0.609, 22.663], [6.132, 2.047, 24.192], [0.882, 8.444, 23.767], [6.132, 0.612, 22.664], [2.635, 7.295, 24.199], [9.632, 9.738, 24.138], [7.884, 1.728, 22.376], [2.052, 4.605, 16.088], [0.861, 5.736, 18.656], [0.885, 3.193, 23.769], [0.882, 4.449, 22.188], [4.466, 0.698, 15.073], [8.344, 1.346, 13.239], [5.992, 6.684, 16.671], [8.672, 5.932, 13.28], [6.241, 7.964, 15.514], [2.191, 6.961, 16.853], [2.602, 0.797, 13.685], [2.621, 3.066, 20.276], [7.962, 2.904, 15.85], [5.793, 1.931, 13.356], [9.481, 3.627, 13.666], [0.747, 5.946, 16.219], [6.175, 3.036, 20.216], [4.438, 8.02, 18.578], [0.543, 6.43, 14.608], [4.323, 7.523, 11.969], [5.982, 1.984, 16.607], [6.459, 10.084, 13.969], [6.051, 9.379, 16.423], [2.84, 1.71, 16.646], [6.264, 4.372, 14.758], [4.41, 5.495, 18.546], [4.443, 4.126, 16.45], [1.118, 2.483, 15.472]]}, "run_times": ["melt and quench of 2 cells with the learned potential PET-MAD, 64 runs (168 atoms): 2,134 to 11,784 s each on 4 vCPUs (AMD EPYC, Intel Xeon).", "r²SCAN relaxation, 128 runs (168 atoms): 155 to 1,141 s each on 16 vCPUs (AMD EPYC, Intel Xeon).", "HSE06 single point, 4 runs (168 atoms): 984 to 2,833 s each on 16 vCPUs (AMD EPYC, Intel Xeon)."]}